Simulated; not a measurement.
{"formula": "AcRhSnO6", "space_group": "P-31c", "property": "magnetic ground state among collinear orders", "method": {"name": "r²SCAN", "program": "dft", "known_error": "On oxides and halides that come out as metals without a U in our tests, it told rightly whether a magnet has a net moment or is an antiferromagnet in 25 of 44, and gave moments to 32 of 38 that have no magnetic order."}, "notes": ["The moments are spins alone, and a site's is that within a sphere whose radius is about 0.4 of its atom's shortest bond. That holds only a third to three quarters of a 4d or 5d ion's spin.", "The values with spin–orbit coupling rest on a further run, with no atom moved and the spins started along c. All the others leave it out.", "Without a U, r²SCAN can turn an insulating oxide or halide with moments into a metal.", "The magnetic orders were compared without spin–orbit coupling, which is strong on Rh, and can change which is lowest.", "r²SCAN can give a metal moments that are too large, or that the real one lacks, and can choose the wrong order."], "caution": "Some of these results are doubtful; see the notes after them.", "values": {"magnetic_order": "ferromagnetic", "kind_of_order_is_decided_in_this_method": false, "net_moment_μB_per_formula_unit": 2.0, "magnetisation_T": 0.18, "site_moments_μB": {"Rh": 0.92, "O": 0.13}, "spin_polarisation_at_fermi_level_percent": -100, "whole_band_gap_of_the_insulating_spin_eV": 2.98, "with_spin_orbit": {"sizes_of_spin_moments_μB": {"Rh": 0.92}, "net_spin_moment_μB_per_formula_unit": 1.98}, "without_it_on_the_same_k_points": {"sizes_of_spin_moments_μB": {"Rh": 0.92}, "net_spin_moment_μB_per_formula_unit": 2.0}, "list_of_orders": [{"order": "parallel spins", "energy_meV_per_magnetic_atom": 0}, {"order": "spins opposed in none of the Rh–Rh pairs at 5.32 Å and half at 6.17 Å", "energy_meV_per_magnetic_atom": 2.7}, {"order": "spins opposed in none of the Rh–Rh pairs at 5.32 Å and all at 6.17 Å", "energy_meV_per_magnetic_atom": 5.2}, {"order": "spins opposed in 2/3 of the Rh–Rh pairs at 5.32 Å and 1/3 at 6.17 Å", "energy_meV_per_magnetic_atom": 19.2}]}, "structure": {"cell": {"a": 5.316, "c": 10.703}, "sites": [["Rh", "2c", "1/3", "2/3", 0.25], ["Ac", "2b", 0, 0, 0], ["Sn", "2d", "2/3", "1/3", 0.25], ["O", "12i", 0.0147, 0.3834, 0.1456]], "relaxed_in": "r²SCAN", "starting_structure": "a calculated one from the Alexandria database"}, "ground_state": {"method": "r²SCAN", "program": "dft", "energy_above_hull_meV_per_atom": 81}, "notes_on_the_results": {"notes": ["By their coarse meshes of k-points, the list's energies can be several meV off.", "The polarisation is averaged over about 0.1 eV, and is negative since it favours the minority spin.", "The magnetic order is undecided, since the lowest states are too close to rank with confidence. One of them has opposed spins and no net moment, and the values are for another.", "This is the lowest state found from seven collinear starts. The list's distances and energies, per Rh, are from rougher runs with fewer k-points, on the structure relaxed from parallel spins. With the full k-points, and relaxed only where that promised a gain, the best other state lies 2.5 meV per Rh higher. The list leaves out further states, from +21 up.", "The Rh ions lie on a symmetry axis and, by a rough count from the net moment, may have their d level partly filled, and no run started from a Jahn–Teller distortion that alternates from ion to ion. So r²SCAN could have missed a gap that needs such a distortion, or an order of the orbitals or charges.", "It is a half-metal, with its gap in the majority spin."]}}